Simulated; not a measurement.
{"film": "amorphous In–Ga oxide (In:Ga = 1:2)", "defect": "one H in an oxygen vacancy", "method": "Plane-wave PAW DFT in VASP 6.6.1, with the potentials In_d, Ga_d_GW, Zn, O and H, at 450 eV, in a periodic amorphous cell of about 72 metal atoms, made self-consistent at the one k-point (¼, ¼, ¼). Each run begins with a rough one in PBEsol, which in a charged cell gives a BRMIX warning, as it starts from neutral atoms. Every run is a single point at a structure that r²SCAN relaxed in our DFT code, in a cell that a learned potential had quenched. A defect's structure is a minimum from a search about one site. It needn't be the lowest there, nor its charge the stable one. The cell has one defect for about 100 O, and a uniform background cancels any charge. Its O are matched to the perfect film's by the least movement, which also names any vacant site, and a distance from the defect is from the nearest of that site and its H. r²SCAN and LAK are meta-GGAs, and HSE06 is a screened hybrid. A hyperfine coupling, as ESR or ENDOR sees it, is between the cell's one unpaired electron and a nucleus, with the atoms at rest, scalar relativity and no spin–orbit coupling. It has an isotropic (Fermi contact) part and a dipolar one, and its principal values include both. The core's polarisation is included for O, and left out for the metals. The nuclear g-factors are 5.586 for ¹H, −0.758 for ¹⁷O, 1.231 for ¹¹⁵In, 1.344 for ⁶⁹Ga and 0.350 for ⁶⁷Zn, from PySCF's table. An atom's spin is that within its own sphere, so the atoms' spins add up to less than one, and H's small sphere holds only about 37% of a neutral H atom's. The spread is the share of the atoms over which the spin lies, by the participation ratio of their spins' sizes. The pattern's standard deviation is that in field of all the ESR lines together, resolved splittings included, from the couplings of all the cell's In, Ga and H, taken as those isotopes, over all directions, at a g of 2 and in a much greater field. It isn't one line's width, and where one nucleus gives most of it, ESR may see separate lines. In, Ga and Zn count as bonded to O within 2.65, 2.35 and 2.5 Å, and to H within 2.45, 2.2 and 2.25, and H to O within 1.3.", "film's_making": "The film is modelled by 8 cubic, periodic and stoichiometric cells of 180 atoms, with no surface and no hydrogen of their own. A learned potential cooled each from a melt, at 10 K/ps from 1,900 to 700 K, at no pressure. r²SCAN relaxed the cells to zero pressure, though a cube keeps a shear stress of about 1 GPa, and aged them: it put a vacancy (neutral, and +2) or a proton at each O, or a hydride beside each metal atom, relaxed, undid that and relaxed again, and kept any form that was over 0.04 eV lower with no O–O or metal–metal bond. A wider search can still find lower ones. A sputtered or ALD film isn't made so, and its structure may differ.", "known_errors": "Such a form is almost never the stable one, and many sites have none. Of about 2,100, 99% lay over the mean of the two neighbouring charges in HSE06, and a neutral H atom by 1.7 to 3.2 eV. In eight small radicals in r²SCAN, each element's largest principal values were on average within 3% of those of PySCF with all electrons. In another, whose spin lies in a p orbital of O, r²SCAN's isotropic part there was 50% too large, and HSE06's 4%. At a Zn with spin in its d shell, the core's term that is left out can exceed the isotropic coupling. In six defects' cells in r²SCAN, four k-points moved the largest isotropic coupling by at most 3%, though in three the gap closed, so a larger cell, which wasn't tried, might not hold the electron so. LAK's and HSE06's values are at r²SCAN's structure, and would differ at their own. No second code has repeated a film.", "lab_check": "Against the largest principal values at ten nuclei, of interstitial Zn in ZnSe, H in CaF₂, muonium in MgO and the radicals ZnH, GaO and InO, HSE06's median miss was 5%, with eight within 30%, which passes our bars of 15% and three quarters. r²SCAN's was 5%, and LAK's 6%. But the only Ga and In among them, in GaO and InO, were 46 and 68% too small in HSE06, 30 and 44% in r²SCAN, and 10 and 12% in LAK. We found no measured coupling of a vacancy, or in a film.", "series": "Hyperfine couplings: single H atoms in oxygen vacancies in amorphous In–Ga oxide (In:Ga = 1:2)", "cell": {"name": "cell 1, site 135, from a later search", "atoms_with_no_defect": "In24 Ga48 O108", "side_Å": 13.02, "film's_density_g/cm³": 5.82}, "charge": "0", "hydrogen_is": "H on metal", "metals_about_the_vacant_site_in_the_perfect_film": "InGa3", "atoms_within_4_Å_of_the_defect_or_described_below,_by_their_numbers_in_this_cell,_xyz_in_Å": "the vacant site: 0.33 0.42 -0.44; H 179: 0.00 0.00 0.00; Ga 44: 1.12 -0.14 -1.51; Ga 64: 0.09 -1.12 1.10; O 158: 2.03 1.38 -0.95; In 16: -1.54 1.27 -1.37; O 123: 1.05 1.38 1.82; O 147: -2.49 -0.61 -0.68; O 96: 2.17 -1.52 -0.81; Ga 51: 1.78 2.48 0.50; O 156: -0.14 -1.61 -2.23; O 86: -0.55 -2.68 0.21; Ga 28: -1.63 -2.13 -1.22; O 117: 1.20 0.41 -3.27; O 92: -1.05 -1.13 2.56; O 134: 1.55 -1.74 1.97; O 101: -1.73 1.68 2.05; O 112: -0.82 3.28 -1.21; Ga 67: -2.46 0.04 2.62; Ga 53: -0.36 -0.57 -3.86; O 79: -1.56 0.81 -3.52; Ga 41: -0.18 2.17 2.95; In 8: 1.14 -3.36 -1.33; O 116: 1.66 4.05 -0.42; Ga 69: 3.05 -2.24 0.87; Ga 25: 0.62 3.96 -2.11; In 11: 3.28 2.06 -2.55; Ga 70: -3.07 0.62 -4.57", "about_this_form": ["In r²SCAN this form's highest filled level lies over the conduction edge or within 0.3 eV of it, so in a larger cell the band may take its electrons."], "electrons": "one more than O²⁻, OH⁻, H⁻ and H₂ need", "spin's_spread": {"r²SCAN": 0.036, "LAK": 0.034, "HSE06": 0.03}, "atom_with_the_most_spin_in_its_sphere": {"r²SCAN": "In 16", "LAK": "In 16", "HSE06": "In 16"}, "nuclei,_which_are_any_H_and_the_atoms_with_the_most_spin_or_contact_density": [{"nucleus": "¹H of atom 179", "neighbours_(and_how_many_O_each_metal_has)": "Ga at 1.58 Å (3 O), Ga at 1.89 Å (4 O), In at 2.42 Å (4 O); nearest O at 2.51 and 2.63 Å", "spin_in_s,_p_and_d": {"r²SCAN": "0.003 0.006 0.000", "LAK": "-0.002 0.006 0.000", "HSE06": "0.002 0.006 0.000"}, "isotropic_coupling_MHz": {"r²SCAN": 11.2, "LAK": -6.8, "HSE06": 8.1}, "principal_values_MHz": {"r²SCAN": [0.0, -0.7, 34.5], "LAK": [18.7, -18.9, -20.1], "HSE06": [-3.8, -4.6, 32.8]}}, {"nucleus": "¹¹⁵In of atom 16", "neighbours": "O at 2.14, 2.15, 2.20 and 2.22 Å; H at 2.42 Å; nearest metal Ga at 3.02 Å", "from_the_defect_Å": 2.26, "in_the_perfect_film": "O at 2.09, 2.12, 2.14, 2.16 and 2.18 Å; nearest metal Ga at 3.09 Å", "moved_from_there_Å": 0.24, "spin_in_s,_p_and_d": {"r²SCAN": "0.173 0.066 0.006", "LAK": "0.183 0.074 0.003", "HSE06": "0.202 0.068 0.009"}, "isotropic_coupling_MHz": {"r²SCAN": 5629, "LAK": 5632, "HSE06": 5879}, "principal_values_MHz": {"r²SCAN": [5557, 5561, 5769], "LAK": [5552, 5553, 5792], "HSE06": [5801, 5803, 6031]}}, {"nucleus": "⁶⁹Ga of atom 64", "neighbours": "O at 1.81, 1.85 and 1.90 Å; H at 1.58 Å; nearest metal In at 2.95 Å", "from_the_defect_Å": 1.58, "in_the_perfect_film": "O at 1.85, 1.93, 1.96, 1.97 and 2.16 Å; nearest metal Ga at 3.04 Å", "moved_from_there_Å": 0.33, "spin_in_s,_p_and_d": {"r²SCAN": "0.043 0.044 0.001", "LAK": "0.047 0.047 0.000", "HSE06": "0.044 0.044 0.001"}, "isotropic_coupling_MHz": {"r²SCAN": 861, "LAK": 919, "HSE06": 854}, "principal_values_MHz": {"r²SCAN": [834, 834, 916], "LAK": [891, 891, 977], "HSE06": [826, 827, 909]}}, {"nucleus": "¹⁷O of atom 112", "neighbours_(and_how_many_O_each_metal_has)": "Ga at 1.82 Å (5 O), Ga at 1.90 Å (5 O), In at 2.14 Å (4 O)", "from_the_defect_Å": 3.18, "in_the_perfect_film": "Ga at 1.83 Å (5 O), Ga at 1.89 Å (5 O), In at 2.09 Å (5 O)", "moved_from_there_Å": 0.05, "spin_in_s,_p_and_d": {"r²SCAN": "0.010 0.053 0.000", "LAK": "0.010 0.057 0.000", "HSE06": "0.010 0.053 0.000"}, "isotropic_coupling_MHz": {"r²SCAN": -90, "LAK": -90, "HSE06": -91}, "principal_values_MHz": {"r²SCAN": [-79, -79, -110], "LAK": [-79, -80, -111], "HSE06": [-80, -80, -112]}}, {"nucleus": "¹⁷O of atom 79", "neighbours_(and_how_many_O_each_metal_has)": "Ga at 1.85 Å (4 O), Ga at 1.86 Å (5 O), In at 2.20 Å (4 O)", "from_the_defect_Å": 3.64, "in_the_perfect_film": "Ga at 1.85 Å (5 O), Ga at 1.93 Å (5 O), In at 2.18 Å (5 O)", "moved_from_there_Å": 0.28, "spin_in_s,_p_and_d": {"r²SCAN": "0.008 0.032 0.000", "LAK": "0.008 0.033 0.000", "HSE06": "0.009 0.033 0.000"}, "isotropic_coupling_MHz": {"r²SCAN": -76.1, "LAK": -74.0, "HSE06": -78.1}, "principal_values_MHz": {"r²SCAN": [-69.6, -69.9, -88.7], "LAK": [-67.9, -68.0, -86.2], "HSE06": [-71.2, -71.5, -91.7]}}, {"nucleus": "⁶⁹Ga of atom 44", "neighbours": "O at 1.85, 1.86, 1.87 and 2.06 Å; H at 1.89 Å; nearest metal Ga at 2.81 Å", "from_the_defect_Å": 1.45, "in_the_perfect_film": "O at 1.86, 1.89, 1.96, 2.00, 2.07 and 2.24 Å; nearest metal Ga at 2.80 Å", "moved_from_there_Å": 0.81, "spin_in_s,_p_and_d": {"r²SCAN": "0.012 0.016 0.012", "LAK": "0.011 0.016 0.012", "HSE06": "0.012 0.017 0.012"}, "isotropic_coupling_MHz": {"r²SCAN": 236, "LAK": 204, "HSE06": 225}, "principal_values_MHz": {"r²SCAN": [220, 220, 268], "LAK": [186, 187, 241], "HSE06": [208, 209, 258]}}, {"nucleus": "⁶⁹Ga of atom 70", "neighbours": "O at 1.83, 1.84, 1.85 and 1.89 Å; nearest metal Ga at 3.03 Å", "from_the_defect_Å": 5.36, "in_the_perfect_film": "O at 1.82, 1.88, 1.90, 1.93 and 2.29 Å; nearest metal Ga at 2.97 Å", "moved_from_there_Å": 0.08, "spin_in_s,_p_and_d": {"r²SCAN": "0.006 0.004 0.001", "LAK": "0.005 0.004 0.001", "HSE06": "0.005 0.004 0.001"}, "isotropic_coupling_MHz": {"r²SCAN": 118, "LAK": 106, "HSE06": 103}, "principal_values_MHz": {"r²SCAN": [115, 115, 124], "LAK": [102, 102, 112], "HSE06": [100, 100, 109]}}], "ESR_pattern's_standard_deviation_mT": {"whole": {"r²SCAN": 578.8, "LAK": 579.3, "HSE06": 604.4}, "without_the_nucleus_that_adds_most": {"r²SCAN": 37.3, "LAK": 38.4, "HSE06": 36.0}}, "run_times": ["r²SCAN single point with spin, and hyperfine couplings, in VASP (180 atoms): 2,128 s on 16 vCPUs (AMD EPYC).", "LAK single point with spin, and hyperfine couplings, in VASP (180 atoms): 2,763 s on 16 vCPUs (AMD EPYC).", "HSE06 single point with spin, and hyperfine couplings, in VASP (180 atoms): 4,197 s on 32 vCPUs (AMD EPYC)."]}